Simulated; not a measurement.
{"formula": "U2Mo3Si4", "space_group": "P2_1/c", "property": "surface energy and work function", "of": {"face": "(0 0 1)", "termination": "half a plane of Mo, with U at 0.37 Å beneath it as cut"}, "method": {"name": "r²SCAN on a slab", "program": "dft", "known_error": "In our r²SCAN tests on four faces of Fe and Ni, work functions were 0.25 to 1.0 eV too low, and Fe's mean surface energy matched measurement; other magnets' are untested."}, "notes": ["The slab was started in the crystal's magnetic order, and no other was tried at the face.", "Its f electrons can settle in other orbitals than the crystal's, which isn't checked directly. In our tests that moved a metal's surface energy by about 0.1 J/m², and made an oxide's far too high.", "The surface stress is rough: in our test on one face of a metal, it went from 0.8 to 1.9 N/m with the mesh and the thickness.", "The moments are sizes, for each element's outermost atoms, however deep those lie. Each is within a sphere whose radius is about 0.4 of its atom's shortest bond, so a change in that bond at the face changes the value by that alone.", "The cut leaves half of one plane on each side, and a face that ends in a whole plane can have very different values.", "The slab is bare and stoichiometric. A learned potential (PET-OMat) chose its cut and starting positions, from which r²SCAN relaxed it. A reconstruction may have been missed, and no other thickness was tried.", "The values leave out spin–orbit coupling.", "The remaining notes are on the crystal's structure and ground state.", "A partly filled 5f shell has several states in r²SCAN, and a calculation can end in one that is up to 0.1 eV per atom above the lowest, with another gap and another ranking of the magnetic orders. In our tests, r²SCAN's volumes for metals with moments on uranium ran from 4% too small to 7% too large.", "DFT can miss strong correlation in the 5f bands of uranium, so the real states at the Fermi level may be quite different.", "r²SCAN can give a metal moments that are too large, or that the real one lacks, and can choose the wrong order."], "caution": "The crystal's structure or ground state is in some doubt; see the notes after the results.", "structure": {"cell": {"a": 6.901, "b": 6.935, "c": 6.729, "beta": 109.41}, "sites": [["U", "4e", 0.3116, 0.1659, 0.4412], ["Mo", "2a", 0, 0, 0], ["Mo", "4e", 0.2569, 0.6648, 0.2464], ["Si", "4e", 0.0036, 0.6332, 0.8689], ["Si", "4e", 0.4079, 0.5435, 0.6265]], "relaxed_in": "r²SCAN", "starting_structure": "a calculated one from the Materials Project", "slab": {"atoms": 72, "thickness_A": 12.7, "surface_cell": {"a": 6.93, "b": 13.8, "gamma": 90.0}}}, "values": {"surface_energy_J_per_m2": 2.07, "work_function_eV": 3.36, "tensile_surface_stress_averaged_over_directions_N_per_m": 2.3, "outer_atoms_move_out_from_slab_middle_A": {"Mo": -0.45}, "moment_within_spheres_of_topmost_atoms_μB": {"Mo": 0.16, "U": 2.42}, "their_moment_within_spheres_in_the_crystal_μB": {"Mo": 0.36, "U": 1.97}}, "ground_state": {"method": "r²SCAN", "program": "dft", "energy_above_hull_meV_per_atom": 0, "magnetic_order": "ferromagnetic"}, "notes_on_the_results": {"notes": ["The cut breaks 14.6 Mo–Si (2.56 to 2.70 Å), 12.5 U–Mo (3.18 to 3.27 Å), 12.5 U–Si (2.87 to 3.03 Å), 6.3 U–U (3.36 to 3.56 Å), 4.2 Mo–Mo (3.06 Å) and 4.2 Si–Si (2.51 to 2.57 Å) bonds per nm², for the two new faces together.", "Another cut of this face gives 2.08 J/m², as the mean of its two sides.", "Another cut of this face gives 2.13 J/m².", "The remaining notes are on the crystal's structure and ground state.", "The ground state's moments on uranium are the spins alone, without the orbital moments that spin–orbit coupling brings. The real moments on uranium, and their order, may be quite different, and in many such metals they vanish."]}, "run_times": {"this_property": ["The learned potential PET-OMat, first guess at the structure, which DFT may not use (18 atoms): 15 s on 4 vCPUs (AMD EPYC).", "The learned potential PET-OMat, screening and relaxations of candidate slabs, 3 runs (at most 96 atoms): from 48 s (1 face) to 3.7 min (15 faces) on 16 vCPUs (AMD EPYC), summing to 5.8 min.", "r²SCAN relaxation in a fixed cell, 5 runs (spin-polarised, cell with vacuum): from 4.4 min to 12 min (both of those: 36 atoms, 36 k-points, 6 steps) on 16 vCPUs (Intel Xeon), summing to 38 min.", "r²SCAN single point, 9 runs (spin-polarised): from 1.7 min (18 atoms, 720 k-points) to 11 min (72 atoms, 32 k-points, cell with vacuum) on 16 vCPUs (Intel Xeon), summing to 49 min.", "Together these used 25 vCPU-hours.", "These runs were for 5 cuts of its faces together."]}}